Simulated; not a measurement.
{"formula": "Ca2CmSbO6", "space_group": "Pc", "property": "refractive index and optical absorption", "method": {"name": "r²SCAN by independent particles, moved to HSE06's gap, without excitons, local fields, phonons or spin–orbit coupling", "program": "dft", "known_error": "We have no test on magnets, and in our tests on 54 other crystals with direct gaps over 1.2 eV, it missed the refractive index measured below the gap by 3% on average."}, "notes": ["In a magnet one shift for all transitions is crude, and those within an ion's own shell, which colour many such crystals, are missing. If p, d or f levels of Cm and Sb form a band edge, spin–orbit coupling mixes them, which can brighten a weak or forbidden transition, though not one that parity forbids, and can shrink the spread between polarisations. r²SCAN misplaces the f levels of Cm, so the transitions from or to them are unreliable.", "Spin–orbit coupling, which is left out, narrows the band gap by an estimated 0.52 eV, and may move the onsets by as much.", "The onsets share the error of HSE06's gap. We have no test on such magnets, and in our tests on four magnetic dioxides of actinides HSE06 missed the measured gap by 0.3 eV on average.", "The remaining notes are on the crystal's structure and ground state.", "Nearly all the compounds of Cm from which the hull is built are copies of like elements' compounds, so a missing competing phase is likelier than usual.", "The gap in r²SCAN is typically 20 to 30% too narrow, by our tests.", "With spin–orbit coupling a gap in r²SCAN is usually too narrow, so it needn't be nearer the real one than the gap without.", "r²SCAN can choose the wrong magnetic order, or give one to a crystal that really has none."], "caution": "The crystal's structure or ground state is in some doubt; see the notes after the results.", "values": {"refractive_index_at_long_wavelengths": 1.91, "electronic_permittivity": 3.64, "refractive_index_at_589_nm": 1.94, "refractive_index_at_589_nm_by_polarisation": {"nearly perpendicular to the ab plane": 1.92, "along b": 1.94, "at 7° from a": 1.95}, "birefringence_at_long_wavelengths": 0.029, "birefringence_at_589_nm": 0.031, "abbe_number": 48, "onset_of_direct_absorption_at_1_per_μm_eV": 5.72, "onset_above_band_gap_eV": 0.6, "onset_of_direct_absorption_at_10_per_μm_eV": 6.25, "direct_absorption_at_589_nm_per_μm": 0, "efficiency_of_an_ideal_solar_cell_0.5_μm_thick_by_direct_absorption_percent": 0.0}, "structure": {"cell": {"a": 5.604, "b": 5.873, "c": 9.849, "beta": 124.44}, "sites": [["Ca", "2a", 0, 0.1963, 0], ["Ca", "2a", 0.2313, 0.2462, 0.7479], ["Cm", "2a", 0.4589, 0.309, 0.4937], ["Sb", "2a", 0.7312, 0.2475, 0.247], ["O", "2a", 0.0779, 0.0717, 0.3045], ["O", "2a", 0.3923, 0.4305, 0.1942], ["O", "2a", 0.4946, 0.0374, 0.6771], ["O", "2a", 0.6198, 0.3042, 0.0186], ["O", "2a", 0.8355, 0.1931, 0.4757], ["O", "2a", 0.9812, 0.4734, 0.8197]], "relaxed_in": "r²SCAN", "starting_structure": "a guess, made by putting other elements into another crystal's structure, with its cell estimated from like compounds, by learned potentials and a fit to DFT's volumes"}, "ground_state": {"method": "r²SCAN", "program": "dft", "energy_above_hull_meV_per_atom": 0, "magnetic_order": "ferromagnetic", "kind_of_order_is_decided_in_this_method": false}, "notes_on_the_results": {"notes": ["Every transition is moved up by 1.36 eV, which makes the least direct gap 5.32 eV, as in HSE06. The band gap in HSE06 is 5.13 eV, and without phonons nothing is absorbed between the two.", "The transition across r²SCAN's least direct gap, at Γ, is weak: its Kane energy 2|p|²/m is 0.23 eV, as a mean over polarisations. The first transition at that point whose mean Kane energy is 1 eV or more lies 0.74 eV higher.", "Direct absorption that is under 1 per μm, but can still matter in a thick piece, begins at the least direct gap of 5.32 eV.", "Some polarisation reaches 1 per μm at 5.59 eV, and at 5.88 eV all of them do, a spread of 0.30 eV. The first polarisation lies at 8° from a and the last nearly perpendicular to the ab plane, 87° apart.", "Up to 12 eV, the mean ε₂, smoothed by 0.1 eV, has peaks of 3.7 at 7.6 eV and 6.0 at 10.7 eV.", "The remaining notes are on the crystal's structure and ground state.", "The magnetic order is undecided, since the lowest states are too close to rank with confidence.", "The gap depends on the order: in r²SCAN and on the same k-points, another state, with opposed spins and no net moment, has a gap that is 0.12 eV wider."]}, "run_times": {"this_property": ["HSE06 single point with band energies (20 atoms, 24 k-points, bands at 5 k-points, spin-polarised): 6.9 min on 16 vCPUs (Intel Xeon).", "r²SCAN single point with independent-particle optics, 2 runs (20 atoms, 150 k-points, spin-polarised): 2.6 min (1 k-point for the optics, 79 empty bands) and 12 min (103 empty bands, k·p interpolation between the k-points) on 16 vCPUs (Intel Xeon).", "Together these used 5.7 vCPU-hours."]}}